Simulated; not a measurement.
{"formula": "Fe3P", "space_group": "I-4", "property": "relaxed structure and ground state", "method": {"name": "OFR2", "program": "VASP 6.6.1", "in_general": "The crystal is relaxed with density functional theory in VASP, a plane-wave PAW code, using OFR2, a meta-GGA functional that takes the density's Laplacian in place of the orbitals' kinetic energy, with spin. DFT starts from a learned potential's guess (PET-MAD or PET-OMat) where that lies near the starting structure, and from the starting structure too where the guess goes far. A few collinear magnetic orders are tried wherever a moment survives, and the relaxation keeps the starting symmetry unless such an order lowers it. All this is at 0 K, for perfectly ordered crystals, without zero-point energy, spin–orbit coupling, a Hubbard U or long-range dispersion forces. VASP gives the energies, forces and stresses, and our own optimiser moves the atoms and the cell, with the stress corrected for the finite cutoff. In our tests 14 of 17 magnets with up to four atoms gave a result, for 4 to 38 core-hours each, and most larger ones hadn't after three hours on 16 CPUs. Its stress missed its energy's slope by enough to move the volumes of elemental H, Mn and Fe by 4 to 5%, and its forces on Zr were noisy by up to 0.08 eV/Å. Two elements that it doesn't take here converged in it to energies that seem too low by over 0.1 eV per atom, and a compound could do the same.", "caveats": ["In our tests this functional took one or more elements, which it isn't run on, to energies that seem too low by over 0.1 eV per atom. A compound could do the same."]}, "values": {"volume_Å3_per_atom": 10.92, "density_g_per_cm3": 7.54, "formation_energy_eV_per_atom": -0.295, "band_gap_eV": 0.0, "magnetic_order": "ferromagnetic", "net_spin_moment_μB_per_formula_unit": 5.87, "largest_atomic_spin_moment_μB": 2.28}, "structure": {"cell": {"a": 9.003, "c": 4.312}, "sites": [["Fe", "8g", 0.0259, 0.1371, 0.2445], ["Fe", "8g", 0.0808, 0.603, 0.0187], ["Fe", "8g", 0.1735, 0.7201, 0.4901], ["P", "8g", 0.0402, 0.2102, 0.747]], "relaxed_in": "OFR2", "starting_structure": "a calculated one from the Materials Project", "before_relaxation": {"space_group": "I-4", "cell": {"a": 9.099, "c": 4.389}, "sites": [["Fe", "8g", 0.0269, 0.1384, 0.2481], ["Fe", "8g", 0.0817, 0.6032, 0.0112], ["Fe", "8g", 0.1709, 0.717, 0.4893], ["P", "8g", 0.0425, 0.2062, 0.7467]]}}, "notes_on_the_results": {"notes": ["Relaxed Fe₃P: space group I-4, 16 atoms in the primitive cell, 10.92 Å³ per atom, 7.54 g/cm³", "Neighbours: Fe1 has 4 P (1 at 2.25, 1 at 2.27 and 2 at 2.30 Å) and 10 Fe at 2.45 to 2.83 Å. Fe2 has 2 P at 2.27 and 2.32 Å and 12 Fe at 2.36 to 2.85 Å. Fe3 has 3 P (1 at 2.24, 1 at 2.31 and 1 at 2.41 Å) and 10 Fe at 2.44 to 2.79 Å. P has 9 Fe at 2.24 to 2.41 Å.", "Formation energy: −0.295 eV per atom, from ferromagnetic bcc Fe (space group Im-3m) and black P (space group Cmce; measured enthalpies usually start from red P or else from white P, which lies higher).", "Magnetism: ferromagnetic, with a net moment of 5.87 μB per formula unit (μ₀M = 1.566 T). The moments within atomic spheres, whose radii are about 0.4 of each atom's shortest bond and so grow with it, are Fe1 1.60, Fe2 2.28, Fe3 2.13, P −0.07 μB.", "This is the lowest state found from 25 collinear starts. On the structure relaxed from parallel spins, rougher runs with fewer k-points give the states these energies in meV per Fe, by the share of pairs that are opposed: parallel, 0; none of Fe2–Fe2 at 2.36 Å, none of Fe2–Fe3 at 2.44 Å, none of Fe1–Fe3 at 2.45 Å, all at 2.57 Å and none of Fe2–Fe2 at 2.60 Å, +60; none of Fe2–Fe2 at 2.36 Å, all of Fe2–Fe3 at 2.44 Å, none of Fe1–Fe3 at 2.45 Å, none at 2.57 Å and none of Fe2–Fe2 at 2.60 Å, +79; all of Fe2–Fe2 at 2.36 Å, none of Fe2–Fe3 at 2.44 Å, none of Fe1–Fe3 at 2.45 Å, half at 2.57 Å and half of Fe2–Fe2 at 2.60 Å, +123. With each relaxed and with the full k-points, the best other state lies 47 meV per Fe higher. The list leaves out further states, from +97 up.", "Band gap (OFR2): none, so it is a metal. The density of states at the Fermi level, averaged over about 0.1 eV, is 0.69 per eV per atom. Its spin polarisation is 29%, in favour of the minority spin."]}, "run_times": {"this_calculation": ["VASP, OFR2 single point (16 atoms, 24 k-points, spin-polarised, light settings): 7.2 min on 4 vCPUs (AMD EPYC).", "VASP, OFR2 single point, 26 runs: from 2.7 min (16 atoms, 160 k-points, light settings) to 68 min (32 atoms, 80 k-points, spin-polarised, light settings) on 16 vCPUs, summing to 8.8 h.", "VASP, OFR2 single point (32 atoms, 160 k-points, spin-polarised): 30 min on 32 vCPUs (Intel Xeon).", "The learned potential PET-OMat, finite-difference Hessian to precondition DFT's relaxation, 5 runs: from 10 s to 14 s (both of those: 16 atoms) on 4 vCPUs, summing to 56 s.", "VASP, OFR2 relaxation, 4 runs (spin-polarised): from 22 min (16 atoms, 320 k-points, 3 steps) to 4.2 h (32 atoms, 72 k-points, 16 steps) on 32 vCPUs, summing to 5.9 h.", "VASP, OFR2 relaxation, unfinished (32 atoms, 72 k-points, spin-polarised): 10 h on 32 vCPUs (AMD EPYC).", "VASP, OFR2 single point, unfinished (32 atoms, 160 k-points, spin-polarised): 10 h on 32 vCPUs (AMD EPYC).", "VASP, OFR2 single point with band energies (16 atoms, 320 k-points, bands at 101 k-points, spin-polarised): 26 min on 32 vCPUs (AMD EPYC).", "Together these used 1000 vCPU-hours."]}}